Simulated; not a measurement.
{"material": "amorphous Tm₂O₃ on 3C-SiC", "family": "amorphous insulators on silicon, germanium and other cubic channels", "design": {"channel": "3C-SiC", "host": "Tm", "guest": null, "share": 0.4, "nitrogen": 0}, "what": "one periodic stack of amorphous Tm₂O₃ and 3C-SiC(001), with two interfaces", "formula": "Tm32C60O68Si70", "method": "A stack is periodic, with two abrupt interfaces on 3C-SiC(001), and has no native oxide, interlayer, hydrogen or fixed charge. Both of the channel's faces end in Si. The insulator has just enough extra anions to take the electrons of the faces' cut bonds. The insulator was melted and quenched between the faces by the learned potential PET-MAD, with every mass set to 25 u, under restraints that keep the channel whole, its back bonds free of anions, the anions apart and the film unpolarised. Then r²SCAN relaxed it for up to about eight steps at one k-point, with the channel's inner planes held, and lined up the two sides by the potentials at their atoms. The insulator's edges are medians over 6 cells of the glass alone, which PET-MAD quenched and r²SCAN relaxed. They are from PBE0 with 1/ε∞ of exact exchange, in one snapshot of PET-MAD's zero-point and 300 K vibrations. The channel's edges are HSE06's at r²SCAN's lattice, with the valence edge raised as spin–orbit coupling raises r²SCAN's. The code is our DFT code, but for the channel's lattice and spin–orbit shift and the glass's ε∞, which are VASP's.", "check_against_measurements": {"summary": "This method failed its check, against internal photoemission from one group on 12 channels and photoemission from seven groups on silicon. Between channels, a change in the insulator's conduction edge over the channel's valence edge was 0.68 eV off (root mean square), where 0.5 was allowed and predicting no change gives 0.70. A change of insulator was 0.69 eV off for electrons, against 0.64, and 0.87 for holes, against 0.92. Without silica, both were about twice as far off as predicting no change. Against internal photoemission, the conduction edges of insulators other than silica lay 0.5 eV too low on silicon, on average, and 0.5 eV too high on germanium. Barriers for holes were 0.7 eV too high on average, and Al₂O₃'s and HfO₂'s on silicon 0.9 to 2.3 eV too high. Nine of the alloy channels weren't compared, SiGe among them. The channel's gap, which the barrier for electrons subtracts, is unchecked, as are the density, the permittivity and the bonds.", "properties": {}}, "known_limit": "Where our DFT code holds a lanthanide's 4f shell in the core, it uses pslibrary's PAW files with an added f projector. That projector was set by agreement with VASP, so a repeat in VASP isn't wholly independent.", "caveats": ["The potential feels no long-range field, and it sets where the ions near the interface end up, and so the interface's dipole. Melting eight pairs again in r²SCAN moved their mean barriers by up to 0.7 eV, and the standard errors leave that out.", "A stack has a gap if r²SCAN gives it over 0.3 eV at its one k-point. The others are averaged in, and the mean is unsound if they are the majority.", "The learned potential treated Tm as Lu. DFT has Tm with its 4f shell in the core, so the edges leave out any 4f levels.", "By our own rule, a cell is partly crystallised if its cations' strongest Bragg peak is over half a perfect crystal's. Glassy ones have 0.15 to 0.4 of it, and some lie between.", "The hybrid's gaps of these glasses can miss those of real films by about 2 eV either way. Silica's is 9.9 eV against a measured 8.9 (Afanas'ev and Stesmans, 2000)."], "this_stack": {"electron_barrier_ev": 3.024, "hole_barrier_ev": 0.411, "r2scan_gap_at_one_k_point_ev": 2.024}, "mean_of_all_stacks": {"electron_barrier_ev": 2.853, "hole_barrier_ev": 0.583, "percent_with_a_gap": 100.0}, "partly_crystallised": false, "strongest_bragg_peak_of_the_cations": 0.4, "mean_atom_of_the_channel_faces": {"bonds_to_insulator_anions": 2.05, "bonds_to_insulator_cations": 0.0, "bonds_along_the_face": 0.0, "share_with_under_four_bonds": 0.0}, "largest_force_left_ev_angstrom": 0.247, "quench_ps": 14.7, "structure_from_learned_potential": {"lattice_angstrom": [[8.708, 4.354, 0.0], [-4.354, 8.708, 0.0], [0.0, 0.0, 28.925]], "sites_fractional": [["Si", 0.9796, 0.9987, 0.4437], ["Si", 0.27, 0.0871, 0.4563], ["Si", 0.1719, 0.3992, 0.4597], ["Si", 0.5223, 0.5037, 0.4529], ["Si", 0.4265, 0.8047, 0.4537], ["Si", 0.7084, 0.9056, 0.4466], ["Si", 0.6173, 0.2057, 0.4544], ["Si", 0.8939, 0.2995, 0.4432], ["Si", 0.802, 0.6019, 0.4439], ["Si", 0.0712, 0.7118, 0.4601], ["C", 0.2466, 0.2514, 0.4204], ["C", 0.3477, 0.9489, 0.4176], ["C", 0.4557, 0.65, 0.4162], ["C", 0.5528, 0.3492, 0.4159], ["C", 0.6483, 0.056, 0.4136], ["C", 0.7509, 0.7539, 0.4105], ["C", 0.8481, 0.451, 0.4093], ["C", 0.9437, 0.1505, 0.4087], ["C", 0.0441, 0.8473, 0.4133], ["C", 0.1484, 0.5566, 0.4211], ["Si", 0.1013, 0.2008, 0.3759], ["Si", 0.1993, 0.8969, 0.3771], ["Si", 0.2992, 0.6008, 0.3795], ["Si", 0.3981, 0.3001, 0.379], ["Si", 0.4964, 0.0025, 0.377], ["Si", 0.5993, 0.7003, 0.375], ["Si", 0.6972, 0.3989, 0.3744], ["Si", 0.7949, 0.1004, 0.3735], ["Si", 0.9006, 0.7996, 0.3739], ["Si", 0.0042, 0.5031, 0.3763], ["C", 0.15, 0.05, 0.3387], ["C", 0.45, 0.15, 0.3387], ["C", 0.35, 0.45, 0.3387], ["C", 0.65, 0.55, 0.3387], ["C", 0.55, 0.85, 0.3387], ["C", 0.85, 0.95, 0.3387], ["C", 0.75, 0.25, 0.3387], ["C", 0.05, 0.35, 0.3387], ["C", 0.95, 0.65, 0.3387], ["C", 0.25, 0.75, 0.3387], ["Si", 0.0, 0.0, 0.3011], ["Si", 0.3, 0.1, 0.3011], ["Si", 0.2, 0.4, 0.3011], ["Si", 0.5, 0.5, 0.3011], ["Si", 0.4, 0.8, 0.3011], ["Si", 0.7, 0.9, 0.3011], ["Si", 0.6, 0.2, 0.3011], ["Si", 0.9, 0.3, 0.3011], ["Si", 0.8, 0.6, 0.3011], ["Si", 0.1, 0.7, 0.3011], ["C", 0.25, 0.25, 0.2634], ["C", 0.35, 0.95, 0.2634], ["C", 0.45, 0.65, 0.2634], ["C", 0.55, 0.35, 0.2634], ["C", 0.65, 0.05, 0.2634], ["C", 0.75, 0.75, 0.2634], ["C", 0.85, 0.45, 0.2634], ["C", 0.95, 0.15, 0.2634], ["C", 0.05, 0.85, 0.2634], ["C", 0.15, 0.55, 0.2634], ["Si", 0.1, 0.2, 0.2258], ["Si", 0.2, 0.9, 0.2258], ["Si", 0.3, 0.6, 0.2258], ["Si", 0.4, 0.3, 0.2258], ["Si", 0.5, 1.0, 0.2258], ["Si", 0.6, 0.7, 0.2258], ["Si", 0.7, 0.4, 0.2258], ["Si", 0.8, 0.1, 0.2258], ["Si", 0.9, 0.8, 0.2258], ["Si", 1.0, 0.5, 0.2258], ["C", 0.15, 0.05, 0.1882], ["C", 0.45, 0.15, 0.1882], ["C", 0.35, 0.45, 0.1882], ["C", 0.65, 0.55, 0.1882], ["C", 0.55, 0.85, 0.1882], ["C", 0.85, 0.95, 0.1882], ["C", 0.75, 0.25, 0.1882], ["C", 0.05, 0.35, 0.1882], ["C", 0.95, 0.65, 0.1882], ["C", 0.25, 0.75, 0.1882], ["Si", 0.0, 0.0, 0.1505], ["Si", 0.3, 0.1, 0.1505], ["Si", 0.2, 0.4, 0.1505], ["Si", 0.5, 0.5, 0.1505], ["Si", 0.4, 0.8, 0.1505], ["Si", 0.7, 0.9, 0.1505], ["Si", 0.6, 0.2, 0.1505], ["Si", 0.9, 0.3, 0.1505], ["Si", 0.8, 0.6, 0.1505], ["Si", 0.1, 0.7, 0.1505], ["C", 0.25, 0.25, 0.1129], ["C", 0.35, 0.95, 0.1129], ["C", 0.45, 0.65, 0.1129], ["C", 0.55, 0.35, 0.1129], ["C", 0.65, 0.05, 0.1129], ["C", 0.75, 0.75, 0.1129], ["C", 0.85, 0.45, 0.1129], ["C", 0.95, 0.15, 0.1129], ["C", 0.05, 0.85, 0.1129], ["C", 0.15, 0.55, 0.1129], ["Si", 0.105, 0.2006, 0.0747], ["Si", 0.2008, 0.9002, 0.0764], ["Si", 0.2986, 0.5981, 0.0762], ["Si", 0.3954, 0.2983, 0.0744], ["Si", 0.5003, 0.9977, 0.0764], ["Si", 0.6043, 0.6981, 0.0748], ["Si", 0.7012, 0.4005, 0.0759], ["Si", 0.8004, 0.1001, 0.0769], ["Si", 0.895, 0.7992, 0.0741], ["Si", 0.9968, 0.5023, 0.0745], ["C", 0.1562, 0.0488, 0.0359], ["C", 0.447, 0.1451, 0.0374], ["C", 0.3442, 0.4492, 0.0351], ["C", 0.6519, 0.5448, 0.0358], ["C", 0.5537, 0.8494, 0.0383], ["C", 0.8487, 0.9556, 0.038], ["C", 0.7522, 0.2493, 0.0389], ["C", 0.054, 0.3524, 0.0372], ["C", 0.9381, 0.6494, 0.0333], ["C", 0.2476, 0.7486, 0.0401], ["Si", 0.0011, 0.9988, 0.0024], ["Si", 0.3143, 0.0656, 0.9969], ["Si", 0.1863, 0.4297, 0.9964], ["Si", 0.499, 0.499, 0.0013], ["Si", 0.4045, 0.7828, 0.0049], ["Si", 0.6952, 0.9216, 0.0001], ["Si", 0.5985, 0.2035, 0.0047], ["Si", 0.9075, 0.2878, 0.0034], ["Si", 0.7897, 0.5696, 0.9894], ["Si", 0.0926, 0.7157, 0.0032], ["Tm", 0.006, 0.3753, 0.5623], ["O", 0.4938, 0.424, 0.5938], ["O", 0.4634, 0.4606, 0.5017], ["O", 0.1095, 0.785, 0.5079], ["O", 0.7085, 0.5766, 0.9398], ["O", 0.2919, 0.1798, 0.8607], ["O", 0.6697, 0.5651, 0.4754], ["Tm", 0.2915, 0.1935, 0.6501], ["O", 0.5442, 0.3451, 0.9743], ["O", 0.0174, 0.3413, 0.4773], ["O", 0.81, 0.9667, 0.677], ["O", 0.2784, 0.3985, 0.6661], ["Tm", 0.6705, 0.7636, 0.8929], ["O", 0.7095, 0.6188, 0.6211], ["Tm", 0.3374, 0.4482, 0.735], ["O", 0.9753, 0.7307, 0.6694], ["Tm", 0.6173, 0.5502, 0.5548], ["O", 0.92, 0.1576, 0.5637], ["O", 0.0006, 0.3581, 0.8753], ["O", 0.4625, 0.1297, 0.5986], ["Tm", 0.1401, 0.5325, 0.8875], ["O", 0.0492, 0.8574, 0.9747], ["O", 0.7167, 0.2125, 0.6406], ["Tm", 0.7055, 0.1964, 0.5643], ["O", 0.0836, 0.9897, 0.8836], ["O", 0.3087, 0.9715, 0.7957], ["Tm", 0.1601, 0.8703, 0.6542], ["O", 0.9635, 0.3598, 0.6388], ["O", 0.6709, 0.9566, 0.5878], ["Tm", 0.4663, 0.9334, 0.5536], ["O", 0.0824, 0.5674, 0.5838], ["Tm", 0.429, 0.2853, 0.9065], ["O", 0.4691, 0.7985, 0.8737], ["Tm", 0.2972, 0.9357, 0.87], ["O", 0.1071, 0.0544, 0.4741], ["O", 0.4751, 0.4051, 0.7939], ["Tm", 0.802, 0.4572, 0.8796], ["O", 0.8046, 0.3532, 0.8081], ["Tm", 0.8216, 0.8112, 0.6226], ["O", 0.4801, 0.7178, 0.5781], ["Tm", 0.1885, 0.7118, 0.7788], ["O", 0.9558, 0.6998, 0.7868], ["O", 0.5866, 0.2133, 0.8617], ["O", 0.5549, 0.4804, 0.7017], ["Tm", 0.9872, 0.4745, 0.7787], ["O", 0.1118, 0.0941, 0.6791], ["O", 0.655, 0.591, 0.8398], ["Tm", 0.4894, 0.6364, 0.6496], ["O", 0.9599, 0.1463, 0.9729], ["O", 0.5762, 0.8648, 0.4782], ["Tm", 0.4657, 0.8937, 0.744], ["O", 0.8387, 0.4798, 0.7229], ["O", 0.3659, 0.4841, 0.8941], ["Tm", 0.9301, 0.1329, 0.64], ["O", 0.1922, 0.7481, 0.8536], ["O", 0.1437, 0.5851, 0.972], ["O", 0.3588, 0.7718, 0.5013], ["O", 0.2181, 0.4235, 0.5125], ["Tm", 0.2522, 0.6869, 0.5619], ["Tm", 0.6635, 0.4854, 0.7694], ["Tm", 0.4293, 0.6007, 0.8384], ["O", 0.1889, 0.3558, 0.9475], ["O", 0.9991, 0.9331, 0.6058], ["O", 0.5526, 0.1769, 0.505], ["O", 0.7405, 0.8206, 0.9608], ["O", 0.1314, 0.8638, 0.7293], ["O", 0.1391, 0.5472, 0.7308], ["Tm", 0.1083, 0.1918, 0.9033], ["O", 0.1897, 0.5082, 0.8153], ["Tm", 0.7505, 0.4282, 0.6563], ["Tm", 0.1106, 0.0263, 0.551], ["O", 0.45, 0.644, 0.9759], ["O", 0.2716, 0.6839, 0.6447], ["Tm", 0.5952, 0.0288, 0.655], ["O", 0.3574, 0.9126, 0.9736], ["O", 0.7733, 0.9228, 0.8571], ["O", 0.8658, 0.4177, 0.9711], ["O", 0.6427, 0.0686, 0.9744], ["Tm", 0.4287, 0.1912, 0.8022], ["Tm", 0.7515, 0.111, 0.8184], ["O", 0.3042, 0.1361, 0.9472], ["O", 0.3219, 0.0851, 0.5093], ["Tm", 0.911, 0.8448, 0.7311], ["Tm", 0.9696, 0.8308, 0.8516], ["O", 0.2644, 0.9051, 0.5856], ["O", 0.5918, 0.0576, 0.7726], ["O", 0.9297, 0.6348, 0.8831], ["O", 0.3892, 0.0248, 0.6903], ["O", 0.7674, 0.254, 0.4754], ["O", 0.9273, 0.637, 0.4776], ["Tm", 0.3785, 0.2928, 0.5482], ["Tm", 0.0988, 0.5335, 0.6576], ["O", 0.2731, 0.2456, 0.752], ["O", 0.4026, 0.683, 0.7659], ["O", 0.5733, 0.814, 0.6844], ["O", 0.7805, 0.4025, 0.5623], ["O", 0.9414, 0.0206, 0.7803], ["Tm", 0.1459, 0.0701, 0.7534], ["O", 0.8462, 0.954, 0.4756], ["O", 0.185, 0.2191, 0.5831]]}, "structure_after_r2scan": {"lattice_angstrom": [[8.708, 4.354, 0.0], [-4.354, 8.708, 0.0], [0.0, 0.0, 28.925]], "sites_fractional": [["Si", 0.9809, 0.9991, 0.4436], ["Si", 0.2725, 0.0828, 0.4563], ["Si", 0.1745, 0.3983, 0.4597], ["Si", 0.5222, 0.5031, 0.4532], ["Si", 0.4268, 0.8024, 0.4542], ["Si", 0.7086, 0.9049, 0.4463], ["Si", 0.6187, 0.2037, 0.454], ["Si", 0.8949, 0.3002, 0.4433], ["Si", 0.8028, 0.6018, 0.4441], ["Si", 0.0736, 0.7115, 0.4598], ["C", 0.2484, 0.2496, 0.4205], ["C", 0.3485, 0.9465, 0.4173], ["C", 0.4567, 0.6494, 0.4159], ["C", 0.5534, 0.3488, 0.4156], ["C", 0.6495, 0.0548, 0.413], ["C", 0.7512, 0.7532, 0.4103], ["C", 0.8487, 0.4514, 0.4092], ["C", 0.9445, 0.1509, 0.4086], ["C", 0.0449, 0.8475, 0.4129], ["C", 0.1499, 0.5561, 0.4209], ["Si", 0.1021, 0.2004, 0.3764], ["Si", 0.1997, 0.8967, 0.3773], ["Si", 0.3002, 0.6006, 0.3798], ["Si", 0.3987, 0.2997, 0.3794], ["Si", 0.4969, 0.0017, 0.3772], ["Si", 0.5997, 0.7, 0.3753], ["Si", 0.6977, 0.3989, 0.3747], ["Si", 0.7958, 0.1008, 0.3737], ["Si", 0.9009, 0.7995, 0.3742], ["Si", 0.0047, 0.503, 0.3767], ["C", 0.15, 0.05, 0.3387], ["C", 0.45, 0.15, 0.3387], ["C", 0.35, 0.45, 0.3387], ["C", 0.65, 0.55, 0.3387], ["C", 0.55, 0.85, 0.3387], ["C", 0.85, 0.95, 0.3387], ["C", 0.75, 0.25, 0.3387], ["C", 0.05, 0.35, 0.3387], ["C", 0.95, 0.65, 0.3387], ["C", 0.25, 0.75, 0.3387], ["Si", 0.0, 0.0, 0.3011], ["Si", 0.3, 0.1, 0.3011], ["Si", 0.2, 0.4, 0.3011], ["Si", 0.5, 0.5, 0.3011], ["Si", 0.4, 0.8, 0.3011], ["Si", 0.7, 0.9, 0.3011], ["Si", 0.6, 0.2, 0.3011], ["Si", 0.9, 0.3, 0.3011], ["Si", 0.8, 0.6, 0.3011], ["Si", 0.1, 0.7, 0.3011], ["C", 0.25, 0.25, 0.2634], ["C", 0.35, 0.95, 0.2634], ["C", 0.45, 0.65, 0.2634], ["C", 0.55, 0.35, 0.2634], ["C", 0.65, 0.05, 0.2634], ["C", 0.75, 0.75, 0.2634], ["C", 0.85, 0.45, 0.2634], ["C", 0.95, 0.15, 0.2634], ["C", 0.05, 0.85, 0.2634], ["C", 0.15, 0.55, 0.2634], ["Si", 0.1, 0.2, 0.2258], ["Si", 0.2, 0.9, 0.2258], ["Si", 0.3, 0.6, 0.2258], ["Si", 0.4, 0.3, 0.2258], ["Si", 0.5, 1.0, 0.2258], ["Si", 0.6, 0.7, 0.2258], ["Si", 0.7, 0.4, 0.2258], ["Si", 0.8, 0.1, 0.2258], ["Si", 0.9, 0.8, 0.2258], ["Si", 1.0, 0.5, 0.2258], ["C", 0.15, 0.05, 0.1882], ["C", 0.45, 0.15, 0.1882], ["C", 0.35, 0.45, 0.1882], ["C", 0.65, 0.55, 0.1882], ["C", 0.55, 0.85, 0.1882], ["C", 0.85, 0.95, 0.1882], ["C", 0.75, 0.25, 0.1882], ["C", 0.05, 0.35, 0.1882], ["C", 0.95, 0.65, 0.1882], ["C", 0.25, 0.75, 0.1882], ["Si", 0.0, 0.0, 0.1505], ["Si", 0.3, 0.1, 0.1505], ["Si", 0.2, 0.4, 0.1505], ["Si", 0.5, 0.5, 0.1505], ["Si", 0.4, 0.8, 0.1505], ["Si", 0.7, 0.9, 0.1505], ["Si", 0.6, 0.2, 0.1505], ["Si", 0.9, 0.3, 0.1505], ["Si", 0.8, 0.6, 0.1505], ["Si", 0.1, 0.7, 0.1505], ["C", 0.25, 0.25, 0.1129], ["C", 0.35, 0.95, 0.1129], ["C", 0.45, 0.65, 0.1129], ["C", 0.55, 0.35, 0.1129], ["C", 0.65, 0.05, 0.1129], ["C", 0.75, 0.75, 0.1129], ["C", 0.85, 0.45, 0.1129], ["C", 0.95, 0.15, 0.1129], ["C", 0.05, 0.85, 0.1129], ["C", 0.15, 0.55, 0.1129], ["Si", 0.1044, 0.2022, 0.0744], ["Si", 0.2009, 0.9007, 0.0765], ["Si", 0.299, 0.5976, 0.0756], ["Si", 0.3967, 0.2983, 0.0738], ["Si", 0.5003, 0.9974, 0.0766], ["Si", 0.6031, 0.6966, 0.0751], ["Si", 0.7018, 0.4013, 0.0747], ["Si", 0.8011, 0.101, 0.0765], ["Si", 0.897, 0.7985, 0.0744], ["Si", 0.9964, 0.5028, 0.0739], ["C", 0.1563, 0.0496, 0.0367], ["C", 0.4498, 0.1432, 0.0379], ["C", 0.3463, 0.4485, 0.0345], ["C", 0.6517, 0.5473, 0.0357], ["C", 0.5521, 0.8484, 0.0396], ["C", 0.8509, 0.9549, 0.0387], ["C", 0.7545, 0.2492, 0.0381], ["C", 0.0536, 0.3534, 0.0371], ["C", 0.9393, 0.6503, 0.034], ["C", 0.2481, 0.75, 0.0406], ["Si", 0.0024, 0.0009, 0.0025], ["Si", 0.3145, 0.0677, 0.9981], ["Si", 0.187, 0.4301, 0.9964], ["Si", 0.5024, 0.4986, 0.9995], ["Si", 0.4033, 0.7846, 0.0053], ["Si", 0.6983, 0.9102, 0.0033], ["Si", 0.6027, 0.1958, 0.0046], ["Si", 0.908, 0.2936, 0.0012], ["Si", 0.7802, 0.5964, 0.9878], ["Si", 0.0929, 0.7167, 0.004], ["Tm", 0.0185, 0.3655, 0.5629], ["O", 0.538, 0.3694, 0.5848], ["O", 0.4623, 0.4583, 0.5015], ["O", 0.1161, 0.7826, 0.5074], ["O", 0.6944, 0.5614, 0.9394], ["O", 0.3013, 0.1745, 0.8629], ["O", 0.6705, 0.5644, 0.4754], ["Tm", 0.3003, 0.1838, 0.6488], ["O", 0.5482, 0.3381, 0.9755], ["O", 0.0198, 0.3417, 0.4765], ["O", 0.8185, 0.9588, 0.6789], ["O", 0.3012, 0.3888, 0.6686], ["Tm", 0.6767, 0.75, 0.8941], ["O", 0.7108, 0.6055, 0.6234], ["Tm", 0.354, 0.446, 0.7373], ["O", 0.9742, 0.7128, 0.6719], ["Tm", 0.6288, 0.5381, 0.5553], ["O", 0.9234, 0.1502, 0.5646], ["O", 0.0275, 0.3678, 0.8679], ["O", 0.4632, 0.1089, 0.6005], ["Tm", 0.1576, 0.54, 0.89], ["O", 0.049, 0.8582, 0.9756], ["O", 0.7288, 0.2099, 0.6426], ["Tm", 0.7036, 0.2091, 0.5665], ["O", 0.0946, 0.9895, 0.8864], ["O", 0.3119, 0.9689, 0.7969], ["Tm", 0.1541, 0.8509, 0.6542], ["O", 0.9794, 0.3468, 0.6392], ["O", 0.6737, 0.9429, 0.5909], ["Tm", 0.4736, 0.9191, 0.5566], ["O", 0.092, 0.5581, 0.5873], ["Tm", 0.4389, 0.282, 0.9076], ["O", 0.4796, 0.7887, 0.871], ["Tm", 0.3068, 0.9296, 0.8716], ["O", 0.1089, 0.0532, 0.4739], ["O", 0.495, 0.39, 0.793], ["Tm", 0.8226, 0.4552, 0.883], ["O", 0.818, 0.3257, 0.8149], ["Tm", 0.8211, 0.8011, 0.6244], ["O", 0.4822, 0.6973, 0.5804], ["Tm", 0.1881, 0.7018, 0.7811], ["O", 0.9622, 0.7, 0.7914], ["O", 0.5844, 0.1958, 0.8624], ["O", 0.5833, 0.481, 0.7048], ["Tm", 0.0429, 0.4035, 0.7845], ["O", 0.1245, 0.0785, 0.678], ["O", 0.6743, 0.5808, 0.841], ["Tm", 0.4998, 0.6375, 0.6546], ["O", 0.9614, 0.1467, 0.973], ["O", 0.5766, 0.8644, 0.4779], ["Tm", 0.471, 0.8891, 0.7478], ["O", 0.8729, 0.4346, 0.7285], ["O", 0.3834, 0.484, 0.8971], ["Tm", 0.9377, 0.1218, 0.6398], ["O", 0.196, 0.7468, 0.8572], ["O", 0.1482, 0.5878, 0.9733], ["O", 0.3648, 0.7618, 0.502], ["O", 0.2207, 0.4185, 0.5127], ["Tm", 0.2577, 0.675, 0.5625], ["Tm", 0.6982, 0.4648, 0.7731], ["Tm", 0.4443, 0.5864, 0.8368], ["O", 0.1855, 0.3615, 0.9468], ["O", 0.9991, 0.9181, 0.6055], ["O", 0.5544, 0.171, 0.5039], ["O", 0.7443, 0.7804, 0.9715], ["O", 0.136, 0.8523, 0.7294], ["O", 0.1514, 0.5341, 0.7349], ["Tm", 0.1174, 0.1939, 0.9026], ["O", 0.2224, 0.5082, 0.8192], ["Tm", 0.7706, 0.4209, 0.6617], ["Tm", 0.1126, 0.0122, 0.5508], ["O", 0.45, 0.6471, 0.9765], ["O", 0.2789, 0.6723, 0.6476], ["Tm", 0.6032, 0.0307, 0.6579], ["O", 0.3581, 0.9153, 0.9739], ["O", 0.782, 0.9203, 0.8667], ["O", 0.8719, 0.4193, 0.9671], ["O", 0.6482, 0.0546, 0.9756], ["Tm", 0.4323, 0.1807, 0.8031], ["Tm", 0.7581, 0.1004, 0.8233], ["O", 0.3046, 0.1447, 0.9501], ["O", 0.3267, 0.0719, 0.5087], ["Tm", 0.9148, 0.8305, 0.7342], ["Tm", 0.9774, 0.8294, 0.8544], ["O", 0.2667, 0.8914, 0.5866], ["O", 0.6005, 0.0404, 0.7786], ["O", 0.9355, 0.6392, 0.8917], ["O", 0.4103, 0.0571, 0.7016], ["O", 0.7677, 0.2543, 0.4746], ["O", 0.9283, 0.6401, 0.477], ["Tm", 0.3825, 0.2759, 0.5443], ["Tm", 0.1096, 0.5182, 0.6615], ["O", 0.2249, 0.2639, 0.766], ["O", 0.4084, 0.6733, 0.7652], ["O", 0.572, 0.8191, 0.6856], ["O", 0.8021, 0.4044, 0.5587], ["O", 0.95, 0.0073, 0.7842], ["Tm", 0.1483, 0.0607, 0.7533], ["O", 0.8471, 0.9527, 0.4749], ["O", 0.1924, 0.2073, 0.5815]]}, "definitions": "The barrier for holes is the channel's valence edge less the insulator's, and that for electrons is the insulator's conduction edge less the channel's. By our own rule, the glass's valence edge passes over one filled level for every 20 anions, which in oxides usually puts it 0.2 to 0.7 eV under the highest, and with nitrogen can put it further. Its conduction edge passes over up to as many empty levels that are spread over fewer than ten atoms.", "run_times": ["r²SCAN and HSE06 on the channel's crystal in our DFT code (8 atoms): 9 s on 16 vCPUs (AMD EPYC).", "melt, quench and vibrations of the glass with PET-MAD, 6 runs (100 atoms): 1,040 to 2,305 s each on 4 vCPUs (AMD EPYC, Intel Xeon).", "r²SCAN relaxation of the glass in our DFT code, 6 runs (100 atoms): 101 to 878 s each on 16 vCPUs (AMD EPYC, Intel Xeon).", "levels of the glass in our DFT code, once with HSE06 and twice with dielectric-dependent PBE0, 6 runs (100 atoms): 205 to 472 s each on 16 vCPUs (AMD EPYC, Intel Xeon).", "melt and quench of the insulator on the channel with PET-MAD, 10 runs (230 atoms): 576 to 1,562 s each on 16 vCPUs (AMD EPYC, Intel Xeon).", "r²SCAN relaxation of the stack in our DFT code, 10 runs (230 atoms): 141 to 214 s each on 16 vCPUs (AMD EPYC, Intel Xeon)."]}